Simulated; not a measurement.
{"formula": "ScNbCo2", "space_group": "P4/mmm", "property": "magnetocrystalline anisotropy and orbital moments", "method": {"name": "r²SCAN with spin–orbit coupling, in the projected form, by second variation, summed by tetrahedra", "program": "dft", "known_error": "On 20 ferromagnetic metals in our tests, given their measured structures and orders, it had the measured easy direction for 16 and the anisotropy constant within a factor of two for 10, but another order can reverse its sign. r²SCAN has no unique form for spins that can tilt. On 60 random magnets with small cells, in the DFT code but with smearing, older PAW data and coarser k-meshes, the spin–orbit part in its multicollinear form, which we trust less, differed from the projected form's by a median of 21%, and had the other sign for 6. In the projected form, second variation came within 10% of self-consistent runs for 56 of the 58 of those that had both."}, "notes": ["The anisotropy is for 0 K, and includes the dipolar energy. We haven't tested the orbital moments against measurements.", "The remaining notes are on the crystal's structure and ground state.", "r²SCAN can give a metal moments that are too large, or that the real one lacks, and can choose the wrong order."], "values": {"anisotropy_constant_MJ_per_m3": -0.26, "anisotropy_energy_meV_per_magnetic_atom": -0.05, "easy_plane_at_right_angles_to": "c", "direction_is_clear_of_the_k_point_error": true, "field_that_turns_it_out_of_the_plane_T": 1.6, "spin_magnetisation_T": 0.41, "orbital_moments_μB": {"spins along c": {"Sc": -0.005, "Nb": 0.002, "Co": 0.051}, "spins along a": {"Sc": -0.008, "Nb": 0.01, "Co": 0.051}}}, "structure": {"cell": {"a": 3.091, "c": 6.342}, "sites": [["Sc", "1a", 0, 0, 0], ["Nb", "1b", 0, 0, 0.5], ["Co", "2h", 0.5, 0.5, 0.2684]], "relaxed_in": "r²SCAN", "starting_structure": "a calculated one from the Alexandria database"}, "ground_state": {"method": "r²SCAN", "program": "dft", "energy_above_hull_meV_per_atom": 0, "magnetic_order": "ferromagnetic"}, "notes_on_the_results": {"notes": ["Spin–orbit coupling is added to the collinear state by second variation. In r²SCAN the spin moments within atomic spheres are Sc −0.25, Co 1.46 μB.", "The spins lie in the plane at right angles to c. Along c they cost 0.050 meV per magnetic atom more, so K = −0.263 MJ/m³, to within about 0.019 from the k-points and how they are summed.", "In meV per magnetic atom, the energy along a less that along c is made of −0.041 from spin–orbit coupling in second variation with smearing, −0.007 from removing the smearing and −0.002 from the dipolar fields between the atoms (without a sample's shape). Half the change in each element's spin–orbit energy is Sc +0.004, Nb −0.091, Co +0.047. That splits what two elements cause together equally between them, and would add up to the first part if second order were exact.", "Orbital moments are means over a site's atoms, projected on orthogonalised (Löwdin) atomic orbitals, in second variation, and positive where parallel to the atom's spin.", "As a magnet it has no easy axis, and so no magnetic hardness.", "The dipolar part is summed over the spin density of the run without spin–orbit coupling. It leaves out each atom's field on itself, taking an atom to be all the points that lie nearest to it.", "In its projected form, r²SCAN sees the spin density only along the direction that is being tested, so a tilt of the spins away from that direction has no exchange field.", "The finest k-mesh has 4,608 points. The directions' energies are summed on it by tetrahedra, which have no smearing but converge more slowly with the k-mesh. The density, the spin and orbital moments and the elements' shares have a Gaussian smearing of 0.1 eV. The PAW data and the cutoff, of 561 eV, are the defaults of the DFT code."]}, "run_times": {"this_property": ["r²SCAN single point (4 atoms, 576 k-points, spin-polarised): 13 s on 4 vCPUs (Intel Xeon).", "NumPy and SciPy, dipolar sum over the spin density: 2 s on 4 vCPUs (Intel Xeon).", "r²SCAN single point with force-theorem magnetic anisotropy, continued from the converged state (4 atoms, 576 k-points, 4,608-point k-mesh for the non-self-consistent bands, spin-polarised): 85 s on 4 vCPUs (Intel Xeon).", "Together these used 6.7 vCPU-minutes."]}}